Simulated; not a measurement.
{"formula": "Ba2Rh", "space_group": "C2/m", "property": "one free layer's structure and bands, and the energy to peel it off the crystal", "method": {"name": "r²SCAN+rVV10", "program": "dft", "known_error": "In our tests its exfoliation energies lay within the wide scatter of measurements for three crystals and 35% under the one measurement for a fourth, and of gapless layers only graphene has been compared, whose work function it put 0.3 eV too low."}, "notes": ["The layer's values leave out spin–orbit coupling.", "The layer was relaxed with about 14 Å of vacuum between its images, keeping its symmetry, and wasn't tested for distortions or unstable vibrations. Its cell is converged to about 0.3% by its stress, with any steps made between relaxations in fixed cells.", "The space group and the ground state are the bulk crystal's, as are the sizes of the errors in the later notes, though their warnings about the method hold for the layer too."], "caution": "Some of these results are doubtful; see the notes after them.", "structure": {"free_layer": {"layer_group_in_its_standard_setting": "c2/m11", "cell": {"a": 4.235, "b": 7.808, "gamma": 105.73}, "columns": ["element", "x", "y", "height_Å"], "atoms": [["Ba", 0.0489, 0.0978, -1.851], ["Ba", 0.7971, 0.5942, -1.515], ["Ba", 0.2029, 0.4057, 1.515], ["Ba", 0.9511, 0.9022, 1.851], ["Rh", 0.4112, 0.8224, -0.121], ["Rh", 0.5888, 0.1776, 0.121]], "relaxed_in": "r²SCAN+rVV10"}, "bulk_crystal": {"cell": {"a": 14.862, "b": 4.275, "c": 9.761, "beta": 131.83}, "sites": [["Ba", "4i", 0.0616, 0, 0.2536], ["Ba", "4i", 0.2989, 0, 0.2111], ["Rh", "4i", 0.4028, 0, 0.982]], "relaxed_in": "r²SCAN+rVV10", "starting_structure": "a calculated one from the Alexandria database"}}, "values": {"exfoliation_energy_meV_per_Å2": 34.4, "exfoliation_energy_meV_per_atom": 182, "layer_band_gap_eV": 0.0, "layer_states_at_fermi_level_per_eV_per_atom": 1.1, "layer_work_function_eV": 2.43, "layer_magnetic_order": "none", "layer_thickness_between_outermost_nuclei_Å": 3.7, "layer_strain_when_freed_percent": {"least": -1.0, "greatest": 1.1}, "layer_spacing_in_the_crystal_Å": 7.27, "shortest_contact_between_layers_Å": 4.66}, "ground_state": {"method": "r²SCAN+rVV10", "program": "dft", "energy_above_hull_meV_per_atom": 19, "magnetic_order": "ferromagnetic", "kind_of_order_is_decided_in_this_method": false}, "notes_on_the_results": {"notes": ["Those differ slightly, which adds to the error of any difference between the runs, and can by itself fail a check.", "The crystal's moments died in the free layer, and its values are without them. A run can lose moments even where they would lower its energy, so the layer may still be magnetic.", "The shortest contact between the crystal's layers is Ba–Ba, which may be partly a chemical bond, unlike those in the van der Waals crystals of our tests.", "The remaining notes are on the crystal's structure and ground state.", "The crystal's relaxation moved far from the starting structure.", "The magnetic order is undecided, since no order with opposed spins was tried. DFT often gives a metal weak moments that the real one lacks, so this one's may not be real."]}, "run_times": {"this_property": ["r²SCAN+rVV10 single point, 10 runs (6 atoms, 819 k-points, spin-polarised): 62 s to 4.3 min each on 16 vCPUs, summing to 21 min.", "r²SCAN+rVV10 single point, 3 runs (6 atoms, 91 k-points, spin-polarised, cell with vacuum): 1.7 to 1.9 min each on 16 vCPUs (Intel Xeon), summing to 5.3 min.", "r²SCAN+rVV10 single point (6 atoms, 91 k-points, cell with vacuum): 46 s on 4 vCPUs (Intel Xeon).", "r²SCAN+rVV10 relaxation in a fixed cell, 5 runs (6 atoms, 91 k-points, cell with vacuum): from 35 s to 53 s (both of those: 4 steps) on 16 vCPUs, summing to 3.8 min.", "r²SCAN+rVV10 single point with band energies (6 atoms, 91 k-points, bands at 125 k-points, cell with vacuum): 61 s on 16 vCPUs (Intel Xeon).", "Together these used 8.3 vCPU-hours."]}}